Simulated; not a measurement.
{"formula": "LaCo2In", "space_group": "Pmma", "property": "electric field gradients and quadrupole couplings", "method": {"name": "r²SCAN", "program": "dft", "known_error": "In our tests on 74 crystals, none a known magnet or with a U, 83 quadrupole couplings lay typically 10% from the measured ones, but small ones can be far off, and in four salts with nearly degenerate d orbitals Fe's Mössbauer splittings were mostly 1.6 to 3 times too large."}, "notes": ["The gradients are for atoms at rest. Vzz is the tensor's principal value of largest size. A coupling is the size of eQVzz/h, for the isotope's tabulated quadrupole moment Q (Stone, IAEA, INDC(NDS)-0833, 2021). A site's number counts its element's sites in the structure's order.", "Spin–orbit coupling is left out, which can move the gradients at and beside In. In our tests it moved some heavy elements' by next to nothing, and Bi's in Bi₂Se₃ by over half.", "The gradients are those of the magnetic state, whose order, uneven filling of the orbitals or slight distortion can give a site a gradient or an asymmetry that the structure's symmetry forbids. Where it makes a site's atoms differ, the largest is given. An NQR line leaves out the hyperfine field of that order, which would split it.", "The remaining notes are on the crystal's structure and ground state.", "r²SCAN puts the magnetic metals Cr, Fe and Co too low in energy beside many of their compounds, so one that has been made can seem unstable, most of all where that element is among its competing phases.", "r²SCAN can give a metal moments that are too large, or that the real one lacks, and can choose the wrong order."], "caution": "Some of these results are doubtful; see the notes after them.", "values": {"sites": {"La": {"Vzz_1e21_V_per_m2": 5.45, "asymmetry": 0.26, "isotope": "139La", "quadrupole_coupling_size_MHz": 27.1, "highest_NQR_line_MHz": 5.78}, "Co1": {"Vzz_1e21_V_per_m2": 5.41, "asymmetry": 0.53, "isotope": "59Co", "quadrupole_coupling_size_MHz": 54.9, "highest_NQR_line_MHz": 11.4}, "Co2": {"Vzz_1e21_V_per_m2": -1.01, "asymmetry": 0.48, "isotope": "59Co", "quadrupole_coupling_size_MHz": 10.3, "highest_NQR_line_MHz": 2.15}, "In": {"Vzz_1e21_V_per_m2": -4.02, "asymmetry": 0.16, "Vzz_axis": "along c", "isotope": "115In", "quadrupole_coupling_size_MHz": 75.0, "highest_NQR_line_MHz": 12.5}}}, "structure": {"cell": {"a": 5.301, "b": 3.989, "c": 7.625}, "sites": [["La", "2e", 0.25, 0, 0.2997], ["Co", "2b", 0, 0.5, 0], ["Co", "2e", 0.25, 0, 0.937], ["In", "2f", 0.25, 0.5, 0.6795]], "relaxed_in": "r²SCAN", "starting_structure": "a calculated one from the Alexandria database"}, "ground_state": {"method": "r²SCAN", "program": "dft", "energy_above_hull_meV_per_atom": 109, "magnetic_order": "antiferromagnetic", "kind_of_order_is_decided_in_this_method": false}, "notes_on_the_results": {"notes": ["By Löwdin's projections, In's p orbital along the axis of Vzz holds 0.85 electrons, and the two across it 0.77 each on average. These counts move charge from anions to cations, so they compare only between sites with like neighbours, and to about 0.03 electron. In our tests an imbalance of under 0.2 electron followed the gradient poorly.", "At La, Co1 and Co2, a coarser mesh of k-points may change the gradient by up to a quarter, or by 0.04 × 10²¹ V/m² where it is small.", "The remaining notes are on the crystal's structure and ground state.", "The magnetic order is undecided, since the lowest states are too close to rank with confidence."]}, "run_times": {"this_property": ["r²SCAN single point with electric field gradients, 2 runs (16 atoms, spin-polarised): 42 s (280 k-points) and 90 s (576 k-points) on 16 vCPUs.", "r²SCAN single point (16 atoms, 288 k-points, spin-polarised): 34 s on 16 vCPUs (AMD EPYC).", "Together these used 44 vCPU-minutes."]}}